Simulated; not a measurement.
{"formula": "C4H6AgN3", "space_group": "I-42d", "property": "relaxed structure and formation energy", "method": {"name": "r²SCAN+rVV10", "program": "dft", "known_error": "On molecular and organic crystals with hydrogen in our tests, none with a Hubbard U, it put 14 formation energies 0.1 eV per atom below their measured enthalpies, and made volumes 5% too small, on average. Its competing phases and elements may have used one too. Put on one zero, their energies agreed within 0.13 meV per atom in nine of ten, but about one magnetic run in fifty ended in another state."}, "notes": ["The hull is built from a list of measured and predicted phases of these elements, in the same method. Most of those were relaxed by a learned potential and then loosely by DFT, which in a few left the potential's cell as it was.", "In our tests the cohesive energies of 22 transition metals missed by 0.4 eV per atom on average, and a compound carries its elements' errors in proportion.", "The formation energy leaves out zero-point energy, which matters with so much hydrogen.", "An organic compound can lie far above the hull and still keep, since its bonds change only over high barriers.", "The groups are judged by their atoms' distances, and leave out bonds to metals.", "A label such as C1 counts that element's sites, in the structure's order.", "The formation energy is relative to fcc Ag, graphite, N₂ molecules and H₂ molecules.", "The gap in r²SCAN+rVV10 is typically 20 to 30% too narrow, by our tests."], "caution": "Some of these results are doubtful; see the notes after them.", "values": {"formation_energy_eV_per_atom": -0.039, "energy_above_hull_meV_per_atom": 179, "cohesive_energy_eV_per_atom": 4.5, "band_gap_eV": 3.14, "gap_is_direct": false, "least_direct_gap_eV": 3.25, "density_g_per_cm3": 2.5, "volume_Å3_per_atom": 9.67, "magnetic_order": "none", "covalent_groups_of_non_metals_per_formula_unit": {"C4H6N3": 1}, "dimensions_of_bonding": 3, "is_polar": false, "nearest_neighbours_Å": {"C–H": 1.09, "C–N": 1.33, "Ag–N": 2.15}, "neighbours": {"Ag": "3 N (2 at 2.15 and 1 at 2.38 Å) and 2 Ag at 3.15 Å [AgN₃, flat, with angles of 104 and 151°; 2 more N at 2.99 Å]", "C1": "3 H at 1.09 Å and 1 C at 1.48 Å", "C2": "2 N at 1.33 and 1.35 Å and 1 C at 1.48 Å", "N1": "2 C at 1.35 Å (104° apart) and 1 Ag at 2.38 Å", "N2": "1 C at 1.33 Å, 1 N at 1.37 Å (C–N–N 106°) and 1 Ag at 2.15 Å", "H1, H2 and H3": "1 C at 1.09 Å"}, "lowest_mixture_of_other_formulas": [{"formula": "NH3", "space_group": "P2_13", "share_of_atoms": 0.429, "formation_energy_eV_per_atom": -0.365, "structure_is_from": "the Materials Project"}, {"formula": "C3H6N6", "space_group": "P2_1/c", "share_of_atoms": 0.268, "formation_energy_eV_per_atom": -0.23}, {"formula": "C", "share_of_atoms": 0.232}, {"formula": "Ag", "share_of_atoms": 0.071}], "energy_above_that_mixture_meV_per_atom": 179}, "measured": ["Measured at 291 K: a = 15.203 Å and c = 5.019 Å (Yang et al., CrystEngComm, 2009; COD 7200314). The relaxed volume is 6.7% smaller. In the measured cell, the relaxed fractional coordinates put every atom but H within 0.28 Å of its measured place, and every H within 0.43 Å. A measured place of H is often rough, above all where it was found with X-rays, which hardly see H and put it too near the atom that it is bonded to.", "Measured: volume 10.36 Å³/atom (291 K, diffraction)."], "structure": {"cell": {"a": 14.864, "c": 4.901}, "sites": [["Ag", "8d", 0.1836, 0.25, 0.125], ["C", "16e", 0.0027, 0.639, 0.5018], ["C", "16e", 0.0325, 0.7025, 0.2869], ["N", "8d", 0.0233, 0.25, 0.125], ["N", "16e", 0.1183, 0.7194, 0.2301], ["H", "16e", 0.0483, 0.17, 0.6186], ["H", "16e", 0.0278, 0.0789, 0.8372], ["H", "16e", 0.0597, 0.619, 0.6281]], "relaxed_in": "r²SCAN+rVV10", "before_relaxation": {"source": "a measured one from the Crystallography Open Database", "space_group": "I-42d", "cell": {"a": 15.203, "c": 5.019}, "sites": [["Ag", "8d", 0.1658, 0.25, 0.125], ["C", "16e", 0.0134, 0.6385, 0.4882], ["C", "16e", 0.0425, 0.7015, 0.2793], ["N", "8d", 0.0139, 0.25, 0.125], ["N", "16e", 0.1257, 0.7189, 0.226], ["H", "16e", 0.0205, 0.1692, 0.6299], ["H", "16e", 0.022, 0.0934, 0.8415], ["H", "16e", 0.064, 0.6124, 0.5709]]}}, "notes_on_the_results": {"notes": ["DFT reaches this structure both by itself and after a learned potential has taken the relaxation's first steps. No distortion of lower symmetry was looked for, except any that an order of spins or orbitals brings, so the crystal may be unstable against one.", "Its volume ends 7% smaller than in the measured structure from which it began.", "Learned potentials relaxed some other structures of this formula and put them higher, and DFT didn't calculate them, so one may still be lower. The nearest is in space group Pna2_1, and is estimated to lie about 15 meV per atom higher.", "The relaxed crystal is itself among the listed phases, and the Materials Project or the COD lists a sample in its space group.", "No moments survive from a start with parallel spins.", "The band gap is indirect, from Γ to the zone-boundary point k = (0.5, 0, 0.5). The least direct gap lies at Γ. Here k is in the reciprocal axes of the conventional cell."]}, "run_times": {"relaxation_and_ground_state": ["The learned potential PET-MAD, first guess at the structure, which DFT may not use (56 atoms): 32 s on 4 vCPUs (Intel Xeon).", "r²SCAN+rVV10 single point, 3 runs (56 atoms): from 17 s (81 k-points) to 18 s (24 k-points, spin-polarised) on 16 vCPUs (AMD EPYC), summing to 53 s.", "r²SCAN+rVV10 relaxation, 2 runs (56 atoms, 10 steps): 29 s (12 k-points) and 40 s (24 k-points) on 16 vCPUs (AMD EPYC).", "r²SCAN+rVV10 single point with band energies, 2 runs (56 atoms, 24 k-points): 16 s (bands at 9 k-points) and 17 s (bands at 22 k-points) on 16 vCPUs (AMD EPYC).", "Together these used 43 vCPU-minutes."]}}